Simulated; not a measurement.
{"formula": "La3Pd12Sn", "space_group": "P4/mmm", "property": "Bader charges", "method": {"name": "r²SCAN, with Bader's analysis of the density", "program": "our DFT code", "known_error": "In our tests on over 100 crystals, our DFT code's and VASP's mean charges of an element differed by 0.01 e in the median, and by about 0.3 e at most, in perchlorates, where our DFT code's match a calculation with all the electrons."}, "notes": ["Sites are numbered by element in the order of the structure's list, and are given only where an element's atoms differ by 0.05 e or more.", "A Bader charge is not an oxidation state: in a salt it's usually smaller, and in an alloy it also counts how the atoms share the space.", "Our own script averages the atoms' charges, and gives any maximum of the density on a bond between two like atoms of a non-metal or metalloid to those atoms.", "Electrons between the atoms, as in an electride, count as an atom's unless the density has a maximum there.", "The values leave out spin–orbit coupling."], "values": {"mean_charges_e": {"La": 1.47, "Pd": -0.44, "Sn": 0.87}, "charges_of_unlike_sites_e": {"Pd1": -0.5, "Pd2": -0.24, "Pd3": -0.5, "Pd4": -0.49, "Pd5": -0.4}, "mean_basin_volumes_Å3": {"La": 18.1, "Pd": 18.1, "Sn": 15.8}}, "structure": {"cell": {"a": 4.176, "c": 16.447}, "sites": [["La", "1a", 0, 0, 0], ["La", "2g", 0, 0, 0.2563], ["Pd", "1c", 0.5, 0.5, 0], ["Pd", "1d", 0.5, 0.5, 0.5], ["Pd", "2h", 0.5, 0.5, 0.2591], ["Pd", "4i", 0, 0.5, 0.1287], ["Pd", "4i", 0, 0.5, 0.387], ["Sn", "1b", 0, 0, 0.5]], "relaxed_in": "r²SCAN", "starting_structure": "a calculated one from the Alexandria database"}, "ground_state": {"method": "r²SCAN", "program": "our DFT code", "energy_above_hull_meV_per_atom": 13, "magnetic_order": "none"}, "run_times": {"this_property": ["Our DFT code, r²SCAN single point with Bader charges (16 atoms, 726 k-points): 22 s on 16 vCPUs (AMD EPYC)."]}}